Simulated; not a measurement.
{"formula": "MgSiO3", "space_group": "P2_1/c", "property": "Seebeck coefficient against doping and temperature", "of": {"carriers": "electrons"}, "method": {"name": "Boltzmann equation at a constant relaxation time, on r²SCAN's bands with spin–orbit coupling", "program": "The DFT code and BoltzTraP2 26.3.1", "known_error": "In our only tests with gaps over 1 eV in r²SCAN, on three oxides and TiCoSb, whose gaps reach 2.2 eV, it fell short of all 14 measured coefficients, typically by a third. Our checks add no k-points between the lines that a note describes, so a value can occasionally be off by several times what they show, above all where many bands cross near an edge, as in a supercell."}, "notes": ["Each mass is that of one parabolic band with as many electrons and the same conductivity or Seebeck coefficient.", "The values without an axis are for grains of all orientations side by side. In so low a symmetry the axes are the conductivity's principal ones, which are found anew at each doping and temperature.", "While one sign of carrier conducts, the coefficient depends on how the relaxation time changes with energy, and not on its length. The second set of values has scattering in proportion to the density of states, which in doped crystals missed measurements by more, nearly always falling short, and sometimes had the wrong sign.", "The highest power factor is sought among the dopings of 10¹⁷ to 10²¹ per cm³ that give the coefficient the carriers' own sign, and leave the Fermi level within 0.5 eV of the gap.", "Doping only moves the Fermi level in the static crystal's bands, which is crude at 10²¹ per cm³. Phonon drag and polarons are left out, and whether the crystal can be so doped or so heated isn't calculated.", "The remaining notes are on the crystal's structure and ground state.", "The gap in r²SCAN is typically 20 to 30% too narrow, by our tests."], "caution": "Some of these results are doubtful; see the notes after them.", "values": {"net_doping_per_cm3": [1e+18, 1e+19, 1e+20, 1e+21], "seebeck_coefficient_microvolt_per_K": {"300 K": [-388, -198, -61, null], "600 K": [-478, -283, -113, null], "900 K": [-531, -334, -153, null]}, "seebeck_coefficient_with_scattering_by_density_of_states_microvolt_per_K": {"300 K": [-343, -159, -39, null], "600 K": [-431, -238, -78, null], "900 K": [-482, -286, -111, null]}, "seebeck_coefficient_by_axis_microvolt_per_K": {"best conducting": {"300 K": [-388, -199, -61, null], "600 K": [-478, -283, -113, null], "900 K": [-532, -336, -155, null]}, "second": {"300 K": [-388, -199, -61, null], "600 K": [-478, -283, -113, null], "900 K": [-532, -335, -154, null]}, "third": {"300 K": [-387, -198, -60, null], "600 K": [-477, -282, -111, null], "900 K": [-529, -332, -150, null]}}, "conductivity_over_relaxation_time_1e18_per_ohm_m_s": {"300 K": [0.063, 0.63, 6.0, null], "600 K": [0.062, 0.61, 5.9, null], "900 K": [0.06, 0.6, 5.8, null]}, "conductivity_over_relaxation_time_by_axis_1e18_per_ohm_m_s": {"best conducting": {"300 K": [0.069, 0.68, 6.6, null], "600 K": [0.067, 0.67, 6.5, null], "900 K": [0.066, 0.65, 6.4, null]}, "second": {"300 K": [0.062, 0.62, 6.0, null], "600 K": [0.061, 0.61, 5.9, null], "900 K": [0.059, 0.59, 5.8, null]}, "third": {"300 K": [0.059, 0.58, 5.5, null], "600 K": [0.057, 0.57, 5.4, null], "900 K": [0.055, 0.55, 5.3, null]}}, "fermi_level_above_the_conduction_band_bottom_eV": {"300 K": [-0.05, 0.02, 0.17, null], "600 K": [-0.16, -0.03, 0.16, null], "900 K": [-0.29, -0.1, 0.13, null]}, "conductivity_mass_in_electron_masses": {"300 K": [0.45, 0.45, 0.47, null], "600 K": [0.46, 0.46, 0.47, null], "900 K": [0.47, 0.47, 0.48, null]}, "seebeck_mass_in_electron_masses": {"300 K": [0.44, 0.44, 0.45, null], "600 K": [0.44, 0.44, 0.45, null], "900 K": [0.45, 0.45, 0.45, null]}, "highest_power_factor_over_relaxation_time_1e10_W_per_m_K2_s": {"300 K": 2.8, "600 K": 7.7, "900 K": 14}, "doping_at_that_power_factor_per_cm3": {"300 K": 3e+19, "600 K": 7e+19, "900 K": 1e+20}, "seebeck_coefficient_at_that_power_factor_microvolt_per_K": {"300 K": -133, "600 K": -132, "900 K": -137}, "gap_of_these_bands_eV": 5.64}, "structure": {"cell": {"a": 9.375, "b": 8.81, "c": 5.166, "beta": 103.28}, "sites": [["Mg", "4e", 0.2441, 0.0127, 0.4573], ["Mg", "4e", 0.2489, 0.6536, 0.4652], ["Si", "4e", 0.0536, 0.1629, 0.825], ["Si", "4e", 0.4567, 0.159, 0.2527], ["O", "4e", 0.1057, 0.193, 0.1543], ["O", "4e", 0.1239, 0.6604, 0.7474], ["O", "4e", 0.1344, 0.0176, 0.7447], ["O", "4e", 0.3665, 0.6604, 0.1797], ["O", "4e", 0.3769, 0.5009, 0.6979], ["O", "4e", 0.3938, 0.2185, 0.5115]], "relaxed_in": "r²SCAN", "starting_structure": "a measured one from the Crystallography Open Database"}, "ground_state": {"method": "r²SCAN", "program": "dft", "energy_above_hull_meV_per_atom": 0, "magnetic_order": "none"}, "notes_on_the_results": {"notes": ["The bands have a gap of 5.64 eV, against a gap of 5.64 eV without spin–orbit coupling.", "Within 0.3 eV of their bottom, the conduction bands have minima at Γ (one valley).", "The sums count the calculated bands' states within 1.2 eV of the band edges, with BoltzTraP2's limit on the Fermi function's argument (fd._FD_XMAX) set to 60. For the second set, our script finds the mean squared velocity at each energy in bins of 0.005 meV, on up to eight randomly shifted k-meshes.", "BoltzTraP2 interpolated the bands from 702 k-points that symmetry leaves distinct, and misses further points near the edges by about 1 meV. The crystal's lattice planes lie up to 9.1 Å apart, so each k-point near a band edge was put on a line of 16 across the zone, at right angles to those planes. As a check, the sums were repeated with lines of half as many, and with a Fourier series that is smoother from one line to the next, each time with other random shifts. That changes the given tables of Seebeck coefficients and conductivities by 1% or less, with a coefficient's size taken as at least 86 μV/K and at most 500.", "A null Seebeck coefficient at one doping is where the Fermi level would lie over 0.5 eV beyond the gap, which wasn't calculated."]}, "run_times": {"this_property": ["r²SCAN+SOC single point with band energies, 7 runs (40 atoms, 24 k-points): from 44 s (bands at 40 k-points) to 3.5 min (bands at 148 k-points) on 16 vCPUs, summing to 14 min.", "BoltzTraP2, band interpolation and Boltzmann transport, 3 runs (40 atoms, 20 bands): from 28 s (355 irreducible k-points) to 33 s (702 irreducible k-points) on 4 vCPUs (AMD EPYC), summing to 89 s.", "BoltzTraP2, band interpolation and search for valleys (40 atoms, 20 bands, 119 irreducible k-points): 3 s on 4 vCPUs (AMD EPYC).", "Together these used 4.0 vCPU-hours."]}}